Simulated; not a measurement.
{"formula": "Fe12SiB5", "space_group": "Immm", "property": "orbital make-up of the electronic states", "method": {"name": "r²SCAN, with Löwdin's projections of the states", "program": "our DFT code", "known_error": "In our tests on 61 crystals, our DFT code and VASP agreed within 0.05 eV on a centre and 1 point on a share nine times in ten, but another choice of orbitals often changes a share by 10 to 60% of itself, and typically moves a centre by 0.1 eV, or by 0.3 for an early metal's d and 0.7 for a metal's p."}, "notes": ["Our DFT code projects the states on free atoms' orbitals, made orthogonal by Löwdin's method, and our own script averages over energy, so counts and shares are approximate.", "A shell's centre is the mean energy of the middle 80% of its filled states, over all its element's atoms, and its marks are the means around their 10% and 90% points. Its count includes its share of the bonds, so a formally empty shell has one too.", "Energies are from the Fermi level, and states are counted down to −12 eV, or −17 for Si 3p and B 2p. A shell may have gaps between its marks, so its centre is a mean and needn't be a level. Weight in a distant band can pull a mark far out, and the centre too.", "Densities of states are of both spins, and are converged to about 5%, except beside narrow peaks and in dips. Those at the Fermi level are averaged over about 0.1 eV, so beside a steep edge they take in its tail.", "The rest of the states lies in shells that aren't named, such as most elements' outer s, or in no orbital, as between the atoms. Most metals' empty p shells aren't projected on, so their neighbours' counts and shares take in part of that weight.", "The remaining notes are on the crystal's structure and ground state.", "r²SCAN puts the magnetic metals Cr, Fe and Co too low in energy beside many of their compounds, so one that has been made can seem unstable, most of all where that element is among its competing phases.", "r²SCAN can give a metal moments that are too large, or that the real one lacks, and can choose the wrong order."], "structure": {"cell": {"a": 6.544, "b": 6.84, "c": 7.772}, "sites": [["Fe", "8l", 0, 0.2047, 0.2579], ["Fe", "8m", 0.3009, 0, 0.1748], ["Fe", "8n", 0.2245, 0.316, 0], ["Si", "2a", 0, 0, 0], ["B", "2c", 0.5, 0.5, 0], ["B", "4h", 0, 0.362, 0.5], ["B", "4j", 0.5, 0, 0.3832]], "relaxed_in": "r²SCAN", "starting_structure": "a calculated one from the Alexandria database"}, "values": {"filled_shells": {"Fe 3d": {"electrons_per_atom": 6.8, "centre_eV": -2.93, "lower_mark_eV": -5.4, "upper_mark_eV": -0.9}, "Si 3p": {"electrons_per_atom": 3.2, "centre_eV": -4.88, "lower_mark_eV": -7.1, "upper_mark_eV": -1.9}, "B 2p": {"electrons_per_atom": 2.8, "centre_eV": -5.02, "lower_mark_eV": -8.6, "upper_mark_eV": -1.9}}, "states_at_the_fermi_level_per_eV_per_atom": 0.6, "mean_states_per_eV_per_atom_in_ranges_from_the_fermi_level": {"−1.5 to 0 eV": 0.66, "−0.3 to 0 eV": 0.59, "0 to 0.3 eV": 0.59, "0 to 1.5 eV": 0.69}, "shares_at_the_fermi_level_percent": {"Fe 3d": 81, "B 2p": 8, "Si 3p": 2, "the rest": 9}, "states_at_the_fermi_level_per_eV_per_atom_of_its_element": {"Fe 3d": 0.72, "Si 3p": 0.24, "B 2p": 0.18}}, "ground_state": {"method": "r²SCAN", "program": "our DFT code", "energy_above_hull_meV_per_atom": 102, "magnetic_order": "ferromagnetic"}, "notes_on_the_results": {"notes": ["Within 1.5 eV of the Fermi level the density of states, per eV and atom and averaged over about 0.1 eV, is highest (1.03) at −1.45 eV. Within 1.5 eV of the Fermi level it is lowest (0.45) at −0.60 eV."]}, "run_times": {"this_property": ["Our DFT code, r²SCAN single point with density of states (18 atoms, 8×8×8 k-mesh, 14×14×14 k-mesh for the density of states, spin-polarised): 3.2 min on 16 vCPUs (AMD EPYC)."]}}